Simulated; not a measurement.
{"formula": "KTlCu2Cl4", "space_group": "I222", "property": "refractive index and optical absorption", "method": {"name": "r²SCAN with spin–orbit coupling, by independent particles, with the shift that would give HSE06's gap without the coupling, and without excitons, local fields or phonons", "program": "dft", "known_error": "In our tests it missed 15 measured gaps of compounds of Tl, Pb or Bi by 0.4 eV on average, mostly too low, and eight refractive indices were 4% too high."}, "notes": ["Each transition is smeared by 0.1 eV, which limits how well an onset is placed.", "In our tests on five halides of Tl or Pb, HSE06's gap with the coupling was 0.4 to 1.0 eV narrower than the measured one.", "The remaining notes are on the crystal's structure and ground state.", "r²SCAN binds monovalent Cu in halides too weakly against divalent Cu and the metal, by 0.3 to 0.5 eV for each Cu atom in our tests against measurement. So it makes the real CuCl, CuBr and CuI unstable, and halides with less Cu too stable.", "r²SCAN+rVV10 puts Cu's and Ag's filled d levels too high, so such a compound's gap is typically 1 to 2 eV too narrow, and can close.", "With spin–orbit coupling a gap in r²SCAN+rVV10 is usually too narrow, so it needn't be nearer the real one than the gap without."], "structure": {"cell": {"a": 7.388, "b": 7.381, "c": 7.439}, "sites": [["K", "2a", 0, 0, 0], ["Tl", "2c", 0, 0, 0.5], ["Cu", "4j", 0, 0.5, 0.3171], ["Cl", "8k", 0.204, 0.3021, 0.7252]], "relaxed_in": "r²SCAN+rVV10", "starting_structure": "a calculated one from the Alexandria database"}, "values": {"refractive_index_at_long_wavelengths": 1.92, "electronic_permittivity": 3.69, "refractive_index_at_589_nm": 1.98, "refractive_index_at_589_nm_by_polarisation": {"along a": 1.97, "along b": 1.99, "along c": 1.99}, "birefringence_at_long_wavelengths": 0.015, "birefringence_at_589_nm": 0.014, "abbe_number": 19, "onset_of_direct_absorption_at_1_per_μm_eV": 3.84, "onset_above_band_gap_eV": 0.44, "onset_of_direct_absorption_at_10_per_μm_eV": 4.15, "direct_absorption_at_589_nm_per_μm": 0, "efficiency_of_an_ideal_solar_cell_0.5_μm_thick_by_direct_absorption_percent": 0.5}, "ground_state": {"method": "r²SCAN+rVV10", "program": "dft", "energy_above_hull_meV_per_atom": 37, "magnetic_order": "none"}, "notes_on_the_results": {"notes": ["Every transition is moved up by 1.01 eV, which without the coupling would make the least direct gap 4.17 eV, as in HSE06. The coupling narrows r²SCAN's least direct gap by 0.77 eV, to 2.39 eV, which the shift makes 3.40 eV. The band gap is taken as 3.40 eV too, since the change in r²SCAN's would leave the one in HSE06 at 3.57 eV, above that direct gap.", "Direct absorption that is under 1 per μm, but can still matter in a thick piece, begins at the least direct gap of 3.40 eV.", "Some polarisation reaches 1 per μm at 3.78 eV, and at 3.97 eV all of them do, a spread of 0.19 eV. By axis, it is first reached at 3.84 eV along a, 3.97 eV along b and 3.78 eV along c.", "Up to 10 eV, the mean ε₂, smoothed by 0.1 eV, has peaks of 2.8 at 4.8 eV, 3.4 at 6.1 eV and 4.1 at 8.2 eV.", "Without the coupling, by the same functional and shift, absorption would reach 1 per μm at 4.17 eV, which is 0.25 eV above its band gap of 3.92 eV; the index at 589 nm would be 1.97; the Abbe number would be 20.9; a film's efficiency would be 0.0%."]}, "run_times": {"this_property": ["r²SCAN single point, 2 runs (8 atoms): 12 s (45 k-points) and 24 s (192 k-points) on 4 vCPUs (Intel Xeon).", "r²SCAN single point with band energies, 3 runs (8 atoms, 45 k-points): from 11 s (bands at 15 k-points) to 26 s (bands at 51 k-points) on 4 vCPUs (Intel Xeon), summing to 55 s.", "HSE06 single point with band energies (8 atoms, 45 k-points, bands at 7 k-points): 16 s on 16 vCPUs (Intel Xeon).", "r²SCAN+SOC single point with band energies (8 atoms, 45 k-points, with a search for the band edges over many further k-points): 8 s on 16 vCPUs (AMD EPYC).", "r²SCAN+SOC single point with independent-particle optics (8 atoms, 4×4×4 k-mesh, 16×16×16 k-mesh for the optics, 164 bands): 12 min on 16 vCPUs (Intel Xeon).", "r²SCAN single point with independent-particle optics (8 atoms, 4×4×4 k-mesh, 16×16×16 k-mesh for the optics, 82 bands): 42 s on 16 vCPUs (AMD EPYC).", "r²SCAN single point with independent-particle optics (8 atoms, 108 k-points, 82 bands, k·p interpolation between the k-points): 61 s on 4 vCPUs (Intel Xeon).", "Together these used 3.8 vCPU-hours."]}}